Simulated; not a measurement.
{"formula": "Sr3Al3TaSi2O14", "space_group": "P321", "property": "electronic permittivity and Born charges", "method": {"name": "HSE06 perturbation theory, with the ions held, on the structure from r²SCAN", "program": "dft", "known_error": "In our tests of HSE06 on 19 crystals without moments, the electronic permittivity was typically 2% from the measured one, and at worst 35% too low."}, "notes": ["The indices and the reflectance, at normal incidence, hold well below the gap and above the vibrations, and the polarisability is by Clausius and Mossotti's relation. A single permittivity is a mean over directions, and the single index and the reflectance follow from the mean electronic permittivity. The principal indices are listed lowest first, and the birefringence is their spread.", "Tensors have x along a and y in the plane of a and b, and a Born tensor is that of the atom at its site's listed position, with a row for each direction of the field. An element's sites are numbered in the structure's order.", "The structure's stability wasn't tested in HSE06.", "The values leave out spin–orbit coupling.", "The remaining notes are on the crystal's structure and ground state.", "In a wide-gap oxide of Ti, V, Nb, Ta, Mo or W, the gap in r²SCAN is typically 0 to 15% below the measured edge of absorption, by our tests."], "values": {"electronic_permittivity": 2.94, "refractive_index": 1.71, "principal_refractive_indices": [1.707, 1.707, 1.73], "birefringence": 0.023, "reflectance_below_the_gap": 0.069, "electronic_polarisability_Å3_per_formula_unit": 27.6, "electronic_permittivity_tensor": [[2.91, 0, 0], [0, 2.91, 0], [0, 0, 2.99]], "born_charges_e": [{"site": "Sr", "mean": 2.5, "tensor": [[2.77, 0, 0], [0, 2.45, -0.07], [0, -0.04, 2.29]]}, {"site": "Al", "mean": 2.87, "tensor": [[3.08, 0, 0], [0, 2.42, 0.32], [0, -0.25, 3.12]]}, {"site": "Ta", "mean": 5.68, "tensor": [[5.29, 0, 0], [0, 5.29, 0], [0, 0, 6.48]]}, {"site": "Si", "mean": 3.07, "tensor": [[3.07, 0, 0], [0, 3.07, 0], [0, 0, 3.09]]}, {"site": "O1", "mean": -1.84, "tensor": [[-1.68, 0.02, 0], [-0.02, -1.68, 0], [0, 0, -2.17]]}, {"site": "O2", "mean": -2.15, "tensor": [[-1.53, 0.05, 0.26], [0.01, -2.5, 0.8], [0.3, 0.84, -2.42]]}, {"site": "O3", "mean": -1.9, "tensor": [[-2.5, 0.24, -0.09], [0.25, -1.52, -0.08], [-0.13, -0.07, -1.67]]}]}, "structure": {"cell": {"a": 8.234, "c": 5.006}, "sites": [["Sr", "3e", 0.4263, 0, 0], ["Al", "3f", 0.742, 0, 0.5], ["Ta", "1a", 0, 0, 0], ["Si", "2d", "1/3", "2/3", 0.4711], ["O", "2d", "1/3", "2/3", 0.79], ["O", "6g", 0.1032, 0.2231, 0.7638], ["O", "6g", 0.1651, 0.694, 0.3415]], "relaxed_in": "r²SCAN", "starting_structure": "a calculated one from the Materials Cloud three-dimensional crystals database, as copied in the data set Massive Atomic Diversity"}, "ground_state": {"method": "r²SCAN", "program": "dft", "energy_above_hull_meV_per_atom": 0, "magnetic_order": "none"}, "run_times": {"this_property": ["HSE06 single point (23 atoms, 9 k-points): 9 s on 16 vCPUs (AMD EPYC).", "HSE06 DFPT permittivity and Born charges with their ground state (23 atoms, 9 k-points): 2.4 min on 16 vCPUs (AMD EPYC).", "Together these used 40 vCPU-minutes."]}}